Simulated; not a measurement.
{"fragment": "HCO", "formula": "CHO", "covered_by": "chd*, 2 in the cell, or 1.3 a nm²", "abbreviations": {"chd": "1,3-cyclohexadiene, C6H8"}, "face": "Ru(0001)", "about": "Part of a network of reactions for the thermal atomic layer deposition of Ru on itself. The slab was cut from the crystal at rev-vdW-DF2's lattice (a = 2.711, c = 4.276 Å), and is 6.4 Å thick, with its lowest 50% of atoms held. In rev-vdW-DF2's tests of this slab with Cl, CO and an adatom, a finer k-mesh than the energies' moved an energy of adsorption by up to 0.01 eV (0.5%), a wider cell (where the site was the same) by 0.01 eV (0.6%), and more held layers by 0.07 eV (3.3%), where the percentages are of those energies' mean size.", "method": "Plane-wave PAW DFT in our DFT code. rev-vdW-DF2 made the structures and vibrations, from starts that learned potentials proposed, and r²SCAN+rVV10, optB88-vdW and RPBE are single points on those structures. optB88-vdW is close kin to rev-vdW-DF2, so their agreement shows little. RPBE has no dispersion, so it binds large fragments too weakly, to the slab and to each other. A star marks what is adsorbed. Energies are electronic, with no zero-point energy unless they say so. PET-MAD ran with D3 dispersion. The slab is Ru100, with its lowest 50 atoms held, in a cell of 1.59 nm² by 22.5 Å, with a dipole correction. Its k-mesh is 2×2 shifted for structures and 3×3 shifted for energies, which are extrapolated from a Gaussian smearing of 0.2 eV. Each energy had a search for lower electronic states. rev-vdW-DF2's also tested for a magnet, and the other methods have spin only where it found one. In a bond or a structure the slab's atoms are marked (s) and the layer's (l), and z is from the slab's highest atom under the layer alone. Atoms count as bonded within 1.22 times the sum of their covalent radii plus 0.1 Å, and hollows of different stacking aren't told apart. Wavenumbers are with the slab held still, so by the reduced mass the stretch of a bond to one of its atoms is too low, by up to about half where that atom is much the lighter. The layer is held still too, so the stretch of a heavy atom's bond to one of its light atoms can be several times too low. The layer's copies are spectators, and whatever the equation names is added to them. Every structure has that same count, which stay whole on the slab but are arranged anew, and its energy is taken against the layer alone, as its own search arranged it, which needn't be the lowest way. What is added can squeeze the spectators into the rest of a small cell, which can cost more than on a wide face at this coverage. Only a metal atom that is added, bare or in a complex, may bond to spectators, and not if one of its ligands is their like. Any other bond to one counts as another species, and so as another step. Whether such a layer would form, or last at a process's temperature, isn't tested here.", "the_layer_alone_in_rev-vdW-DF2": {"copies_by_their_bonds": {"C to 1 Ru (×3); C to 2 Ru; H to 1 Ru": 2}}, "known_errors": ["Against 9 binding energies of H, O and small molecules on Ru, Rh and Ir, derived from measurements, the mean absolute error was 0.33 eV (29% of the mean size) in rev-vdW-DF2, 0.49 (43%) in r²SCAN+rVV10, 0.33 (29%) in optB88-vdW and 0.29 (25%) in RPBE. In rev-vdW-DF2, all of them were too strong. RPBE's error is mostly that of NH₃ and two alkanes, which it binds too weakly or not at all. In rev-vdW-DF2, 7 differences between them of over 0.2 eV (0.61 on average) were 25% off, and 100% had the right sign. So rev-vdW-DF2 missed our pass mark (0.2 eV and 25%, with differences under 50% off and 85% right in sign). Trends between faces are barely tested. No measured case had a halogen, a precursor or a large ligand, or was on Mo or a compound.", "That check is of clean faces. Among spectators only two values were checked, water's binding among O on Ru and CO's barrier to burning among O on Rh (with 0.44 of a layer, against the measured 0.5), and the mean absolute error was 0.18 eV (20% of the mean size) in rev-vdW-DF2, 0.33 (37%) in r²SCAN+rVV10, 0.18 (21%) in optB88-vdW and 0.27 (30%) in RPBE. These are too few for a pass.", "A lower arrangement may exist. A fragment that is no step's reactant has seldom had such a start.", "Of 161 random states and tops on covered faces, a search twice as long from another seed found one lower by over 0.1 eV for 29 (18%), by 1.12 eV at most, and only a higher one for 25. It found one for 1 of the 2 that had none.", "In 14 random cases with no spin in the narrower cells, VASP's r²SCAN+rVV10 gave the saddles' heights over their two ends within 0.008 eV of this program's on average (1.0% of their mean size), and 0.04 eV at worst."], "search": "The learned potential PET-MAD relaxed 73 starts, and then 32 changes to the lowest. Some were set aside, as it bonded to a spectator (4 starts); it broke up (3 starts); a spectator broke up (1 start). Another learned potential relaxed the lowest again. DFT relaxed 4 of the proposed structures.", "reaction": "CH4(g) + H2O(g) → HCO* + 2.5 H2(g)", "its_energy_eV": {"covered": {"rev-vdW-DF2": 1.12, "r²SCAN+rVV10": 1.22, "optB88-vdW": 1.07, "RPBE": 1.88, "range": "0.81 eV, 61% of their mean size (0.15 eV without RPBE)", "signs": "agree"}, "clean": {"rev-vdW-DF2": 1.14, "r²SCAN+rVV10": 1.23, "optB88-vdW": 1.13, "RPBE": 1.88}}, "rise_from_the_clean_face_eV": {"rev-vdW-DF2": -0.02, "r²SCAN+rVV10": -0.01, "optB88-vdW": -0.06, "RPBE": 0.0, "range": "0.06 eV, of values near zero (0.05 eV without RPBE)", "signs": "too near zero to tell"}, "in_rev-vdW-DF2": {"bonded": "C to 1 Ru; O to 1 Ru", "bonded_on_the_clean_face": "C to 2 Ru; O to 2 Ru", "bonds_to_the_slab_Å": {"C1–Ru(s)": [1.98], "O3–Ru(s)": [2.14]}, "own_bonds_Å": {"C1–H2": 1.11, "C1–O3": 1.28}, "bader_charge_e": -0.51, "bader_charges_e": {"C1": 0.52, "H2": 0.04, "O3": -1.07}, "work_function_eV": {"the_layer_alone": 4.05, "with_it": 4.03}, "wavenumbers_cm-1": "77 172 220 359 536 728 1215 1287 2812", "to_the_nearest_spectators_Å": ["O3–H(l) 2.66", "C1–H(l) 2.67"], "structure_Å": "C1 0.00 0.00 1.74; H2 0.04 -0.64 2.65; O3 -0.46 1.18 1.94; Ru(s) 0.68 -0.56 -0.04; Ru(s) -0.65 1.78 -0.11; H(l) -0.70 3.78 2.42; H(l) 2.47 0.74 2.42"}, "notes": ["Some of the clean face's values are from a cell of another width."], "doubts": ["Some of these results are doubtful; see the notes after them."], "notes_on_the_results": {"doubts": ["In rev-vdW-DF2 2 of 4 starts of HCO* didn't stay as they were. The lowest of those became CO* + H*, 1.14 eV below the given state, which may be short-lived.", "In rev-vdW-DF2 2 of 5 starts of HCO* on the clean face didn't stay as they were. The lowest of those became CO* + H*, 1.00 eV below the given state, which may be short-lived."]}, "run_times": ["a search for a fragment's layers with the learned potential PET-MAD (226 atoms): 4,389 s on 16 vCPUs (AMD EPYC).", "anneals by molecular dynamics, and relaxations with a learned potential, and not DFT (128 atoms): 90 s on one shared H100.", "relaxations with a learned potential, and not DFT, 2 runs (128 to 131 atoms): 2 to 6 s each on one shared H100.", "rev-vdW-DF2 relaxation of a slab in our DFT code, 9 runs (128 to 131 atoms): 242 to 613 s each on 16 vCPUs (AMD EPYC, Intel Xeon).", "rev-vdW-DF2 single point on a slab in our DFT code, with a search for lower electronic states, 4 runs (128 to 131 atoms): 69 to 1,244 s each on 16 vCPUs (AMD EPYC, Intel Xeon).", "a search for a fragment's poses with the learned potential PET-MAD (103 atoms): 257 s on 16 vCPUs (AMD EPYC).", "a search for a fragment's poses among spectators with the learned potential PET-MAD (131 atoms): 347 s on 16 vCPUs (AMD EPYC).", "r²SCAN+rVV10 single point on a slab in our DFT code, with a search for lower electronic states, 2 runs (128 to 131 atoms): 467 to 677 s each on 16 vCPUs (Intel Xeon).", "optB88-vdW single point on a slab in our DFT code, with a search for lower electronic states, 2 runs (128 to 131 atoms): 107 to 123 s each on 16 vCPUs (AMD EPYC).", "RPBE single point on a slab in our DFT code, with a search for lower electronic states, 2 runs (128 to 131 atoms): 155 to 175 s each on 16 vCPUs (Intel Xeon).", "rev-vdW-DF2 force constants of an adsorbate by finite differences in our DFT code (131 atoms): 555 s on 16 vCPUs (AMD EPYC)."]}